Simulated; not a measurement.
{"formula": "Ru2NbGa", "space_group": "P4/mmm", "property": "Mössbauer parameters", "of": {"nucleus": "99Ru"}, "method": {"name": "r²SCAN", "program": "dft", "known_error": "In our tests its isomer shifts missed 11 measured ones by 0.06 mm/s on average, of a range of 1.9."}, "notes": ["The parameters are for atoms at rest. Velocities are for the γ ray of 89.4 keV. The coupling is eQVzz, for the excited level's tabulated quadrupole moment Q of +231 mb (Stone, IAEA, INDC(NDS)-0833, 2021).", "The isomer shift is against Ru metal, from the density at the nucleus by a straight line that is fitted to the measured shifts of 11 sites. Four of those are complex ions, which we calculated in salts of our own choice. We haven't compared this nucleus's calculated couplings with measured ones."], "structure": {"cell": {"a": 3.123, "c": 6.017}, "sites": [["Ru", "2g", 0, 0, 0.2554], ["Nb", "1c", 0.5, 0.5, 0], ["Ga", "1d", 0.5, 0.5, 0.5]], "relaxed_in": "r²SCAN", "starting_structure": "a calculated one from the Open Quantum Materials Database"}, "values": {"sites": {"Ru": {"isomer_shift_mm_per_s": -0.29, "quadrupole_coupling_mm_per_s": -0.49, "Vzz_1e21_V_per_m2": -6.38, "asymmetry": 0, "Vzz_axis": "along c (towards a neighbouring Ru)"}}}, "ground_state": {"method": "r²SCAN", "program": "dft", "energy_above_hull_meV_per_atom": 108, "magnetic_order": "none"}, "notes_on_the_results": {"notes": ["By Löwdin's projections, Ru's d orbitals hold 7.40 electrons, and dxy + dx²−y² − (dxz + dyz)/2 − dz² is −0.06, with z along the axis of Vzz. These counts move charge from anions to cations, so they compare only between sites with like neighbours, and to about 0.03 electron. A positive imbalance makes Vzz more positive, but uneven p orbitals, which aren't counted, often outweigh it.", "The remaining notes are on the crystal's structure and ground state.", "The crystal lies 108 meV per atom above another structure of this formula, one from the Materials Project in space group Fm-3m."]}, "run_times": {"this_property": ["r²SCAN single point with electric field gradients (4 atoms, 16,250 k-points): 11 s on 16 vCPUs (AMD EPYC).", "r²SCAN single point with electric field gradients (4 atoms, 6,498 k-points): 17 s on 4 vCPUs (AMD EPYC).", "r²SCAN single point (4 atoms, 3,584 k-points): 16 s on 4 vCPUs (AMD EPYC).", "Together these used 5.1 vCPU-minutes."]}}